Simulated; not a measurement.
{"formula": "Pt3Cd", "space_group": "Cmmm", "property": "surface energy and work function", "of": {"face": "(0 1 0)", "termination": "half a plane of Pt, with PtCd at 1.96 Å beneath it as cut"}, "method": {"name": "r²SCAN on a slab", "program": "dft", "known_error": "In our r²SCAN tests, work functions were 0.2 eV too low on average and up to 0.7 (37 faces of 16 crystals), and five elements' mean surface energies within 21% of measurement; compounds' are untested."}, "notes": ["The surface stress is rough: in our test on one face of a metal, it went from 0.8 to 1.9 N/m with the mesh and the thickness.", "The cut leaves half of one plane on each side, and a face that ends in a whole plane can have very different values.", "The cut breaks 36.7 Pt–Pt (2.81 to 2.88 Å) and 24.4 Pt–Cd (2.81 Å) bonds per nm², for the two new faces together.", "The slab is bare and stoichiometric. A learned potential (PET-OMat) chose its cut and starting positions, from which r²SCAN relaxed it. A reconstruction may have been missed, and no other thickness was tried.", "The values leave out spin–orbit coupling."], "caution": "The crystal's structure or ground state is in some doubt; see the notes after the results.", "structure": {"cell": {"a": 5.767, "b": 7.823, "c": 2.838}, "sites": [["Pt", "2a", 0, 0, 0], ["Pt", "4f", 0.25, 0.25, 0.5], ["Cd", "2b", 0.5, 0, 0]], "relaxed_in": "r²SCAN", "starting_structure": "a calculated one from the Materials Project", "slab": {"atoms": 16, "thickness_A": 15.6, "surface_cell": {"a": 2.84, "b": 5.77, "gamma": 90.0}}}, "values": {"surface_energy_J_per_m2": 1.81, "work_function_eV": 5.02, "tensile_surface_stress_averaged_over_directions_N_per_m": 1.6, "outer_atoms_move_out_from_slab_middle_A": {"Pt": -0.28}}, "ground_state": {"method": "r²SCAN", "program": "dft", "energy_above_hull_meV_per_atom": 0, "magnetic_order": "none"}, "notes_on_the_results": {"notes": ["Another cut of this face gives 1.81 J/m², as the mean of its two sides.", "The remaining notes are on the crystal's structure and ground state.", "Only estimates put some other structures of this formula higher, so one may still be lower. They rest partly on a stored DFT result in the DFT code's r²SCAN, and partly on a structure that a learned potential relaxed, and DFT didn't."]}, "run_times": {"this_property": ["The learned potential PET-OMat, first guess at the structure, which DFT may not use (4 atoms): 9 s on 4 vCPUs (AMD EPYC).", "The learned potential PET-OMat, screening and relaxations of candidate slabs, 3 runs (at most 112 atoms): from 31 s (1 face) to 2.2 min (12 faces) on 16 vCPUs (AMD EPYC), summing to 3.5 min.", "r²SCAN relaxation in a fixed cell, 4 runs (cell with vacuum): from 22 s (12 atoms, 104 k-points, 4 steps) to 30 s (28 atoms, 49 k-points, 4 steps) on 16 vCPUs (AMD EPYC), summing to 98 s.", "r²SCAN single point, 4 runs (cell with vacuum): from 26 s (12 atoms, 240 k-points) to 40 s (28 atoms, 100 k-points) on 16 vCPUs (AMD EPYC), summing to 2.2 min.", "r²SCAN single point, 3 runs (4 atoms): from 35 s (2,900 k-points) to 42 s (3,360 k-points) on 4 vCPUs, summing to 1.9 min.", "Together these used 2.1 vCPU-hours.", "These runs were for 4 cuts of its faces together."]}}